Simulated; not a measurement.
{"formula": "RbCu2I3", "space_group": "Pnma", "property": "electric field gradients and quadrupole couplings", "method": {"name": "r²SCAN+rVV10", "program": "dft", "known_error": "In our tests on 74 crystals, 83 quadrupole couplings of various elements lay typically 10% from the measured ones, and within 25% four times in five, though small ones can be far off."}, "notes": ["The gradients are for atoms at rest. Vzz is the tensor's principal value of largest size. A coupling is the size of eQVzz/h, for the isotope's tabulated quadrupole moment Q (Stone, IAEA, INDC(NDS)-0833, 2021). A site's number counts its element's sites in the structure's order.", "Spin–orbit coupling is left out, which can move the gradients at and beside I. In our tests it moved some heavy elements' by next to nothing, and Bi's in Bi₂Se₃ by over half.", "The remaining notes are on the crystal's structure and ground state.", "r²SCAN binds monovalent Cu in halides too weakly against divalent Cu and the metal, by 0.3 to 0.5 eV for each Cu atom in our tests against measurement. So it makes the real CuCl, CuBr and CuI unstable, and halides with less Cu too stable.", "r²SCAN+rVV10 puts Cu's and Ag's filled d levels too high, so such a compound's gap is typically 1 to 2 eV too narrow, and can close.", "With spin–orbit coupling a gap in r²SCAN+rVV10 is usually too narrow, so it needn't be nearer the real one than the gap without."], "caution": "Some of these results are doubtful; see the notes after them.", "structure": {"cell": {"a": 13.689, "b": 5.185, "c": 11.109}, "sites": [["Rb", "4c", 0.1797, 0.25, 0.0245], ["Cu", "8d", 0.0207, 0.001, 0.3397], ["I", "4c", 0.1095, 0.25, 0.5239], ["I", "4c", 0.3314, 0.25, 0.7503], ["I", "4c", 0.4266, 0.25, 0.3278]], "relaxed_in": "r²SCAN+rVV10", "starting_structure": "a calculated one from the Materials Project"}, "values": {"sites": {"Rb": {"Vzz_1e21_V_per_m2": 1.65, "asymmetry": 0.93, "isotope": "87Rb", "quadrupole_coupling_size_MHz": 5.34, "highest_NQR_line_MHz": 3.03}, "Cu": {"Vzz_1e21_V_per_m2": 1.66, "asymmetry": 0.75, "Vzz_axis": "at 36° to its shortest bond (to Cu)", "isotope": "63Cu", "quadrupole_coupling_size_MHz": 8.82, "highest_NQR_line_MHz": 4.8}, "I1": {"Vzz_1e21_V_per_m2": -17.8, "asymmetry": 0.98, "isotope": "127I", "quadrupole_coupling_size_MHz": 295, "highest_NQR_line_MHz": 78.4}, "I2": {"Vzz_1e21_V_per_m2": 29.5, "asymmetry": 0.49, "isotope": "127I", "quadrupole_coupling_size_MHz": 491, "highest_NQR_line_MHz": 141}, "I3": {"Vzz_1e21_V_per_m2": 32.9, "asymmetry": 0.52, "isotope": "127I", "quadrupole_coupling_size_MHz": 548, "highest_NQR_line_MHz": 157}}}, "ground_state": {"method": "r²SCAN+rVV10", "program": "dft", "energy_above_hull_meV_per_atom": 5, "magnetic_order": "none"}, "notes_on_the_results": {"notes": ["By Löwdin's projections, Cu's d orbitals hold 9.90 electrons, and dxy + dx²−y² − (dxz + dyz)/2 − dz² is +0.01, with z along the axis of Vzz. These counts move charge from anions to cations, so they compare only between sites with like neighbours, and to about 0.03 electron. A positive imbalance makes Vzz more positive, but uneven p orbitals, which aren't counted, often outweigh it.", "Where the asymmetry is near 1, Vzz's sign and axis say little.", "The remaining notes are on the crystal's structure and ground state.", "The crystal's relaxation moved far from the starting structure.", "The ground state's band edges weren't searched for again with spin–orbit coupling, so its gap with that may be too wide."]}, "run_times": {"this_property": ["r²SCAN+rVV10 single point with electric field gradients (24 atoms, 60 k-points): 43 s on 16 vCPUs (Intel Xeon).", "r²SCAN+rVV10 single point (24 atoms, 60 k-points): 43 s on 16 vCPUs (Intel Xeon).", "Together these used 23 vCPU-minutes."]}}